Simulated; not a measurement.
{"formula": "K3Nb2S11", "space_group": "C2/c", "property": "electric field gradients and quadrupole couplings", "method": {"name": "r²SCAN+rVV10", "program": "dft", "known_error": "In our tests on 74 crystals, 83 quadrupole couplings of various elements lay typically 10% from the measured ones, and within 25% four times in five, though small ones can be far off."}, "notes": ["The gradients are for atoms at rest. Vzz is the tensor's principal value of largest size. A coupling is the size of eQVzz/h, for the isotope's tabulated quadrupole moment Q (Stone, IAEA, INDC(NDS)-0833, 2021). A site's number counts its element's sites in the structure's order.", "The remaining notes are on the crystal's structure and ground state.", "The gap in r²SCAN+rVV10 is typically 20 to 30% too narrow, by our tests."], "caution": "Some of these results are doubtful; see the notes after them.", "values": {"sites": {"K1": {"Vzz_1e21_V_per_m2": 0.71, "asymmetry": 0.52, "isotope": "39K", "quadrupole_coupling_size_MHz": 1.03, "highest_NQR_line_MHz": 0.54}, "K2": {"Vzz_1e21_V_per_m2": -1.02, "asymmetry": 0.9, "isotope": "39K", "quadrupole_coupling_size_MHz": 1.48, "highest_NQR_line_MHz": 0.835}, "K3": {"Vzz_1e21_V_per_m2": -0.73, "asymmetry": 0.35, "isotope": "39K", "quadrupole_coupling_size_MHz": 1.07, "highest_NQR_line_MHz": 0.543}, "Nb1": {"Vzz_1e21_V_per_m2": 8.14, "asymmetry": 0.22, "Vzz_axis": "at 20° to its shortest bond (to S)", "isotope": "93Nb", "quadrupole_coupling_size_MHz": 63.0, "highest_NQR_line_MHz": 10.5}, "Nb2": {"Vzz_1e21_V_per_m2": 6.06, "asymmetry": 0.24, "Vzz_axis": "at 16° to its shortest bond (to S)", "isotope": "93Nb", "quadrupole_coupling_size_MHz": 46.9, "highest_NQR_line_MHz": 7.78}, "S1": {"Vzz_1e21_V_per_m2": 24.8, "asymmetry": 0.62, "isotope": "33S", "quadrupole_coupling_size_MHz": 41.6, "highest_NQR_line_MHz": 22.1}, "S2": {"Vzz_1e21_V_per_m2": -3.59, "asymmetry": 0.06, "isotope": "33S", "quadrupole_coupling_size_MHz": 6.02, "highest_NQR_line_MHz": 3.01}, "S3": {"Vzz_1e21_V_per_m2": 22.3, "asymmetry": 0.6, "isotope": "33S", "quadrupole_coupling_size_MHz": 37.5, "highest_NQR_line_MHz": 19.8}, "S4": {"Vzz_1e21_V_per_m2": 22.0, "asymmetry": 0.65, "isotope": "33S", "quadrupole_coupling_size_MHz": 37.0, "highest_NQR_line_MHz": 19.7}, "S5": {"Vzz_1e21_V_per_m2": 19.4, "asymmetry": 0.2, "isotope": "33S", "quadrupole_coupling_size_MHz": 32.6, "highest_NQR_line_MHz": 16.4}, "S6": {"Vzz_1e21_V_per_m2": 20.1, "asymmetry": 0.5, "isotope": "33S", "quadrupole_coupling_size_MHz": 33.8, "highest_NQR_line_MHz": 17.6}, "S7": {"Vzz_1e21_V_per_m2": 22.8, "asymmetry": 0.46, "isotope": "33S", "quadrupole_coupling_size_MHz": 38.3, "highest_NQR_line_MHz": 19.8}, "S8": {"Vzz_1e21_V_per_m2": 25.0, "asymmetry": 0.54, "isotope": "33S", "quadrupole_coupling_size_MHz": 42.0, "highest_NQR_line_MHz": 22.0}, "S9": {"Vzz_1e21_V_per_m2": 23.5, "asymmetry": 0.54, "isotope": "33S", "quadrupole_coupling_size_MHz": 39.5, "highest_NQR_line_MHz": 20.7}, "S10": {"Vzz_1e21_V_per_m2": -3.68, "asymmetry": 0.53, "isotope": "33S", "quadrupole_coupling_size_MHz": 6.18, "highest_NQR_line_MHz": 3.23}, "S11": {"Vzz_1e21_V_per_m2": 23.6, "asymmetry": 0.41, "isotope": "33S", "quadrupole_coupling_size_MHz": 39.5, "highest_NQR_line_MHz": 20.3}}}, "structure": {"cell": {"a": 35.596, "b": 7.815, "c": 12.116, "beta": 100.7}, "sites": [["K", "8f", 0.0327, 0.1804, 0.0921], ["K", "8f", 0.1173, 0.2742, 0.8297], ["K", "8f", 0.2086, 0.3457, 0.2581], ["Nb", "8f", 0.0818, 0.2017, 0.4259], ["Nb", "8f", 0.1778, 0.2157, 0.5838], ["S", "8f", 0.0381, 0.4446, 0.4281], ["S", "8f", 0.0446, 0.0157, 0.8505], ["S", "8f", 0.0496, 0.3064, 0.5773], ["S", "8f", 0.1051, 0.3297, 0.2684], ["S", "8f", 0.1189, 0.0432, 0.5968], ["S", "8f", 0.1326, 0.4549, 0.5526], ["S", "8f", 0.1399, 0.1406, 0.3536], ["S", "8f", 0.164, 0.095, 0.0553], ["S", "8f", 0.184, 0.4941, 0.4987], ["S", "8f", 0.2037, 0.2376, 0.7649], ["S", "8f", 0.2344, 0.1366, 0.502]], "relaxed_in": "r²SCAN+rVV10", "starting_structure": "a measured one from the Crystallography Open Database"}, "ground_state": {"method": "r²SCAN+rVV10", "program": "dft", "energy_above_hull_meV_per_atom": 3, "magnetic_order": "none"}, "notes_on_the_results": {"notes": ["By Löwdin's projections, Nb1's d orbitals hold 3.93 electrons, and dxy + dx²−y² − (dxz + dyz)/2 − dz² is +0.14, with z along the axis of Vzz; Nb2's d orbitals hold 3.92 electrons, and dxy + dx²−y² − (dxz + dyz)/2 − dz² is +0.09, with z along the axis of Vzz. These counts move charge from anions to cations, so they compare only between sites with like neighbours, and to about 0.03 electron. A positive imbalance makes Vzz more positive, but uneven p orbitals, which aren't counted, often outweigh it.", "Where the asymmetry is near 1, Vzz's sign and axis say little."]}, "run_times": {"this_property": ["r²SCAN+rVV10 single point with electric field gradients (64 atoms, 30 k-points): 43 s on 16 vCPUs (AMD EPYC).", "r²SCAN+rVV10 single point (64 atoms, 30 k-points): 84 s on 16 vCPUs (AMD EPYC).", "Together these used 34 vCPU-minutes."]}}